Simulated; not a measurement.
{"formula": "LaSn2Bi3", "space_group": "Pmc2_1", "property": "plasma frequency and Fermi velocity", "method": {"name": "r²SCAN+rVV10", "program": "The DFT code and BoltzTraP2 26.3.1", "known_error": "In our tests on 28 metals, its plasma frequencies missed the measured ones by 13% in the median and were mostly too high, most of all in the magnets Fe and FeSn, at 1.7 and 2.6 times the measured."}, "notes": ["BoltzTraP2 interpolated the bands from 265 irreducible k-points. The sums over the Fermi surface are at 300 K, without spin–orbit coupling. The plasma frequency is Drude's, unscreened. All electrons are taken to have one mean free path λ, which isn't calculated. Correlations that make electrons heavier are left out."], "caution": "The crystal's structure or ground state is in some doubt; see the notes after the results.", "structure": {"cell": {"a": 4.457, "b": 11.848, "c": 7.376}, "sites": [["La", "2a", 0, 0.1285, 0], ["Sn", "2a", 0, 0.1689, 0.4559], ["Sn", "2b", 0.5, 0.44, 0.4922], ["Bi", "2a", 0, 0.3584, 0.7181], ["Bi", "2b", 0.5, 0.0508, 0.6803], ["Bi", "2b", 0.5, 0.3241, 0.1312]], "relaxed_in": "r²SCAN+rVV10", "starting_structure": "a calculated one from the Alexandria database"}, "values": {"plasma_frequency_eV": 1.71, "rms_fermi_velocity_1e5_m_per_s": 4.11, "resistivity_times_mean_free_path_1e-16_ohm_m2": 73.6, "lowest_plasma_frequency_eV": 1.41, "highest_plasma_frequency_eV": 1.95, "resistivity_times_mean_free_path_along_best_axis_1e-16_ohm_m2": 51.7, "resistivity_times_mean_free_path_along_worst_axis_1e-16_ohm_m2": 129}, "ground_state": {"method": "r²SCAN+rVV10", "program": "dft", "energy_above_hull_meV_per_atom": 85, "magnetic_order": "none"}, "notes_on_the_results": {"notes": ["The plasma frequency is 1.95 eV along a, 1.72 along c and 1.41 along b, with a root mean square of 1.71. On their own k-mesh, these sums have 0.22 states per eV and atom at the Fermi level.", "The resistivity times λ is 51.7 × 10⁻¹⁶ Ω m² along a, 73.3 along c and 129 along b, with a harmonic mean of 73.6.", "The remaining notes are on the crystal's structure and ground state.", "The crystal's relaxation moved far from the starting structure.", "Spin–orbit coupling takes the ground state's density of states at the Fermi level from 0.23 to 0.33 per eV per atom."]}, "run_times": {"this_property": ["r²SCAN+rVV10 single point with band energies, 5 runs (12 atoms, 126 k-points): from 19 s (bands at 46 k-points) to 89 s (bands at 320 k-points) on 16 vCPUs (Intel Xeon), summing to 4.5 min.", "BoltzTraP2, band interpolation and Boltzmann transport, 3 runs (12 atoms, 6 bands): from 2 s (46 irreducible k-points) to 3 s (265 irreducible k-points) on 4 vCPUs (Intel Xeon), summing to 7 s.", "Together these used 73 vCPU-minutes."]}}